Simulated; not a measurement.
{"formula": "Sc4Ni2RhIn", "space_group": "R-3m", "property": "magnetic ground state among collinear orders", "method": {"name": "r²SCAN", "program": "dft", "known_error": "On metals of V to Ni other than oxides and halides in our tests, it told rightly whether a magnet has a net moment or is an antiferromagnet in 82 of 96, made strong magnets' net moments 14% too large on average, and gave moments to 13 of 22 that have no magnetic order. Its competing phases and elements may have used any of our builds. Put on one zero, their energies agreed within 0.13 meV per atom in nine of ten, but about one magnetic run in fifty ended in another state."}, "notes": ["The moments are spins alone, and a site's is that within a sphere whose radius is about 0.4 of its atom's shortest bond.", "Plain r²SCAN's moments in the antiferromagnetic metals that we tested were about right where the measured ones are large, but 1 to 2 μB too high where those are about 2 μB or less. Plain r²SCAN also gives moments, small or large, to many metals that have no magnetic order."], "caution": "Some of these results are doubtful; see the notes after them.", "structure": {"cell": {"a": 4.631, "c": 22.764}, "sites": [["Sc", "6c", 0, 0, 0.1165], ["Sc", "6c", 0, 0, 0.369], ["Ni", "6c", 0, 0, 0.2471], ["Rh", "3a", 0, 0, 0], ["In", "3b", 0, 0, 0.5]], "relaxed_in": "r²SCAN", "starting_structure": "a calculated one from the Alexandria database"}, "values": {"magnetic_order": "antiferromagnetic", "kind_of_order_is_decided_in_this_method": true, "net_moment_μB_per_formula_unit": 0.0, "site_moments_μB": {"Ni": [0.46, -0.46]}, "list_of_orders": [{"order": "the ground state's order (spins opposed in all of the Ni–Ni pairs at 4.53 Å)", "energy_meV_per_magnetic_atom": -12.2}, {"order": "no moments", "energy_meV_per_magnetic_atom": 0}]}, "ground_state": {"method": "r²SCAN", "program": "dft", "energy_above_hull_meV_per_atom": 75}, "notes_on_the_results": {"notes": ["By their coarse meshes of k-points, the list's energies can be several meV off.", "Spins are opposed in all of the Ni–Ni pairs at 4.53 Å and in none at 4.63 Å. The spins form alternating (001) layers, 3.7 to 3.9 Å apart. Only some starts reach its moments, and DFT often gives such a metal moments that the real one lacks, so this one's may not be real.", "This is the lowest state found from 11 collinear starts. The list's distances and energies, per Ni, are from rougher runs with fewer k-points, on the structure relaxed from parallel spins. With the full k-points, and relaxed only where that promised a gain, this state lies 13.4 meV per Ni below the state without moments. Relaxing this order promised next to no gain, so its structure is the one to which the parallel start relaxed."]}}